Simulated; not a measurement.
{"formula": "YTiAs2", "space_group": "R-3m", "property": "plasma frequency and Fermi velocity", "method": {"name": "r²SCAN", "program": "The DFT code and BoltzTraP2 26.3.1", "known_error": "In our tests on 28 metals, its plasma frequencies missed the measured ones by 13% in the median and were mostly too high, most of all in the magnets Fe and FeSn, at 1.7 and 2.6 times the measured."}, "notes": ["BoltzTraP2 interpolated the bands from 338 irreducible k-points. The sums over the Fermi surface are at 300 K, without spin–orbit coupling. The plasma frequency is Drude's, unscreened. All electrons are taken to have one mean free path λ, which isn't calculated. Correlations that make electrons heavier are left out.", "These are the figures of the magnetic order that is given, and can change much with that order."], "caution": "The crystal's structure or ground state is in some doubt; see the notes after the results.", "values": {"plasma_frequency_eV": 2.52, "rms_fermi_velocity_1e5_m_per_s": 3.71, "resistivity_times_mean_free_path_1e-16_ohm_m2": 29.8, "lowest_plasma_frequency_eV": 2.39, "highest_plasma_frequency_eV": 2.58, "resistivity_times_mean_free_path_along_best_axis_1e-16_ohm_m2": 28.3, "resistivity_times_mean_free_path_along_worst_axis_1e-16_ohm_m2": 33.6}, "structure": {"cell": {"a": 3.879, "c": 19.056}, "sites": [["Y", "3a", 0, 0, 0], ["Ti", "3b", 0, 0, 0.5], ["As", "6c", 0, 0, 0.2405]], "relaxed_in": "r²SCAN", "starting_structure": "a calculated one from the Alexandria database"}, "ground_state": {"method": "r²SCAN", "program": "dft", "energy_above_hull_meV_per_atom": 94, "magnetic_order": "antiferromagnetic", "kind_of_order_is_decided_in_this_method": false}, "notes_on_the_results": {"notes": ["The plasma frequency is 2.58 eV in the ab plane and 2.39 along c, with a root mean square of 2.52. On their own k-mesh, these sums have 0.37 states per eV and atom at the Fermi level.", "The resistivity times λ is 28.3 × 10⁻¹⁶ Ω m² in the ab plane and 33.6 along c, with a harmonic mean of 29.8.", "The remaining notes are on the crystal's structure and ground state.", "The magnetic order is undecided, since the lowest states are too close to rank with confidence. DFT often gives a metal weak moments that the real one lacks, so this one's may not be real."]}, "run_times": {"this_property": ["r²SCAN single point with band energies, 5 runs (8 atoms, 1,568 k-points, spin-polarised): from 31 s to 78 s (both of those: bands at 320 k-points) on 16 vCPUs, summing to 4.7 min.", "BoltzTraP2, band interpolation and Boltzmann transport, 3 runs (8 atoms, 16 bands): from 7 s (49 irreducible k-points) to 8 s (160 irreducible k-points) on 4 vCPUs (AMD EPYC), summing to 22 s.", "Together these used 76 vCPU-minutes."]}}